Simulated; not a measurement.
{"formula": "Y2Pt9Sb", "space_group": "P4/mmm", "property": "Mössbauer parameters", "of": {"nucleus": "121Sb"}, "method": {"name": "r²SCAN", "program": "dft", "known_error": "In our tests its isomer shifts missed 16 measured ones by 0.5 mm/s on average, and its quadrupole couplings missed 83 measured ones of various elements, three of them Sb's, by 10% in the median."}, "notes": ["The parameters are for atoms at rest. Velocities are for the γ ray of 37.13 keV. The coupling is eQVzz, for the ground level's tabulated quadrupole moment Q of −543 mb (Stone, IAEA, INDC(NDS)-0833, 2021).", "The isomer shift is against InSb, from the density at the nucleus by a straight line that is fitted to the measured shifts of 16 sites. In our tests that line put InSb itself at +0.47 mm/s, and not at zero. How well it ranks similar crystals hasn't been tested.", "Spin–orbit coupling is left out, which can move the gradients at and beside Pt and Sb. In our tests it moved some heavy elements' by next to nothing, and Bi's in Bi₂Se₃ by over half."], "caution": "Some of these results are doubtful; see the notes after them.", "structure": {"cell": {"a": 4.083, "c": 12.221}, "sites": [["Y", "2g", 0, 0, 0.3343], ["Pt", "1c", 0.5, 0.5, 0], ["Pt", "2e", 0, 0.5, 0.5], ["Pt", "2h", 0.5, 0.5, 0.3291], ["Pt", "4i", 0, 0.5, 0.1616], ["Sb", "1a", 0, 0, 0]], "relaxed_in": "r²SCAN", "starting_structure": "a calculated one from the Alexandria database"}, "values": {"sites": {"Sb": {"isomer_shift_mm_per_s": 0.58, "quadrupole_coupling_mm_per_s": -0.21, "Vzz_1e21_V_per_m2": 0.48, "asymmetry": 0, "Vzz_axis": "along c"}}}, "ground_state": {"method": "r²SCAN", "program": "dft", "energy_above_hull_meV_per_atom": 47, "magnetic_order": "none"}, "notes_on_the_results": {"notes": ["At Sb, a coarser mesh of k-points changes the quadrupole coupling by 0.01 mm/s.", "By Löwdin's projections, Sb's valence shell holds 1.67 s and 3.06 p electrons, of which the p orbital along the axis of Vzz holds 1.01 electrons, and the two across it 1.03 each on average. These counts move charge from anions to cations, so they compare only between sites with like neighbours, and to about 0.03 electron. In our tests an imbalance of under 0.2 electron followed the gradient poorly. In a few test crystals an s electron was worth about −19 mm/s of shift, and a p electron +1."]}, "run_times": {"this_property": ["r²SCAN single point with electric field gradients (12 atoms, 968 k-points): 20 s on 16 vCPUs (Intel Xeon).", "r²SCAN single point with electric field gradients (12 atoms, 432 k-points): 40 s on 4 vCPUs (Intel Xeon).", "r²SCAN single point (12 atoms, 432 k-points): 62 s on 4 vCPUs (Intel Xeon).", "Together these used 12 vCPU-minutes."]}}